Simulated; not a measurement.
{"formula": "PbSnAt4", "space_group": "P2/m", "property": "Bader charges", "method": {"name": "r²SCAN+rVV10, with Bader's analysis of the density", "program": "our DFT code", "known_error": "In our tests on over 100 crystals, our DFT code's and VASP's mean charges of an element differed by 0.01 e in the median, and by about 0.3 e at most, in perchlorates, where our DFT code's match a calculation with all the electrons."}, "notes": ["A Bader charge is not an oxidation state: in a salt it's usually smaller, and in an alloy it also counts how the atoms share the space.", "Our own script averages the atoms' charges, and gives any maximum of the density on a bond between two like atoms of a non-metal or metalloid to those atoms.", "The values leave out spin–orbit coupling.", "The remaining notes are on the crystal's structure and ground state.", "Nearly all the compounds of At from which the hull is built are copies of like elements' compounds, so a missing competing phase is likelier than usual.", "Spin–orbit coupling, left out unless a result names it, is strong in At. In our r²SCAN tests it raised four astatides' formation energies by 0.2 eV per At atom, lowered KAtF₄'s by as much, and narrowed the astatides' gaps by up to 0.9 eV.", "The ground state's two gaps alone don't show whether spin–orbit coupling has inverted the bands.", "Without spin–orbit coupling, the gap in r²SCAN+rVV10 of a compound of Pb, Bi or Po can be far wider than the real one, as it is in PbTe and Bi₂Te₃.", "With spin–orbit coupling a gap in r²SCAN+rVV10 is usually too narrow, unless the bands are inverted, so it needn't be nearer the real one than the gap without."], "values": {"mean_charges_e": {"Pb": 0.85, "Sn": 0.81, "At": -0.42}, "mean_basin_volumes_Å3": {"Pb": 28.0, "Sn": 26.7, "At": 51.7}}, "structure": {"cell": {"a": 7.224, "b": 4.573, "c": 7.925, "beta": 90.04}, "sites": [["Pb", "1a", 0, 0, 0], ["Sn", "1f", 0, 0.5, 0.5], ["At", "2m", 0.2693, 0, 0.3375], ["At", "2n", 0.2729, 0.5, 0.8293]], "relaxed_in": "r²SCAN+rVV10", "starting_structure": "a guess, made by putting other elements into another crystal's structure, with its cell estimated from like compounds, by learned potentials and a fit to DFT's volumes"}, "ground_state": {"method": "r²SCAN+rVV10", "program": "our DFT code", "energy_above_hull_meV_per_atom": 0, "magnetic_order": "none"}, "run_times": {"this_property": ["Our DFT code, r²SCAN+rVV10 single point with Bader charges (6 atoms, 144 k-points): 25 s on 4 vCPUs (Intel Xeon)."]}}